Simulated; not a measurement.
{"formula": "Rb2Pt(OH)6", "space_group": "P-3", "property": "spin–orbit splittings at the band edges", "method": {"name": "r²SCAN with spin–orbit coupling", "program": "dft", "known_error": "In our tests on 11 semiconductors with no atom heavier than tellurium, r²SCAN's split-off energies were typically 5% under the measured ones (in Carrier and Wei, arXiv:cond-mat/0403409), while its gaps are usually too narrow, and its spin splittings have had only one test against measurement (Sakano et al., arXiv:1205.3005)."}, "notes": ["The bands, and so the gap, were made self-consistent with spin–orbit coupling, with no atom moved.", "The crystal has an inversion, which with time reversal keeps every level twofold, so no band's spins are split.", "Coordinates of k are in the reciprocal axes of the conventional cell.", "The remaining notes are on the crystal's structure and ground state.", "In our tests on compounds of Rh, Ir, Pd, Pt or Au with oxygen or a halogen, the gap in r²SCAN+rVV10 was typically 30 to 50% narrower than HSE06's, which may itself be too wide."], "caution": "The crystal's structure or ground state is in some doubt; see the notes after the results.", "values": {"r²SCAN_gap_without_the_coupling_eV": 3.23, "r²SCAN_gap_with_the_coupling_eV": 3.19, "valence_top_at": "near k = (0.64, −0.32, 0.49)", "conduction_bottom_at": "L", "valence_spin_splitting_meV": 0, "valence_spin_splitting_coefficient_α_eV_Å": 0, "conduction_spin_splitting_meV": 0, "conduction_spin_splitting_coefficient_α_eV_Å": 0}, "structure": {"cell": {"a": 6.46, "c": 4.535}, "sites": [["Rb", "2d", "1/3", "2/3", 0.1819], ["Pt", "1a", 0, 0, 0], ["O", "6g", 0.101, 0.2947, 0.7487], ["H", "6g", 0.0825, 0.8006, 0.5942]], "relaxed_in": "r²SCAN+rVV10", "starting_structure": "a calculated one, made by putting other elements into a structure from the Materials Project or the Crystallography Open Database and relaxing it with the learned potential PET-OMat"}, "ground_state": {"method": "r²SCAN+rVV10", "program": "dft", "energy_above_hull_meV_per_atom": 6, "magnetic_order": "none"}, "notes_on_the_results": {"notes": ["Without the coupling, neither edge is a threefold level that lies clear of the other bands, so no split-off energy is given.", "The remaining notes are on the crystal's structure and ground state.", "The crystal lies 6 meV per atom above another structure of this formula, one built by analogy with a form of K₂PtO₆H₆, in space group R-3."]}, "run_times": {"this_property": ["r²SCAN single point, 2 runs (15 atoms): 6 s (48 k-points) and 9 s (243 k-points) on 4 vCPUs (Intel Xeon).", "r²SCAN single point with band energies, 3 runs (15 atoms, 48 k-points): from 11 s (bands at 49 k-points) to 14 s (bands at 74 k-points) on 4 vCPUs (Intel Xeon), summing to 37 s.", "r²SCAN+SOC single point with band energies (15 atoms, 48 k-points, with a search for the band edges over many further k-points): 12 s on 16 vCPUs (Intel Xeon).", "Together these used 6.7 vCPU-minutes."]}}